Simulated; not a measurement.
{"material": "amorphous Ti₅₈Nb₂₅Si₁₇", "family": "amorphous metals", "design": {"base": "Ti", "second": "Nb", "second_percent": 25, "third": "Si", "third_percent": 17, "fourth": null, "fourth_percent": 0}, "nominal_atomic_percent": {"Nb": 25.0, "Si": 17.0, "Ti": 58.0}, "method": "One cell of this glass, which learned potentials quenched from the melt and DFT then relaxed. One cell's values scatter about the glass's. So fast a quench leaves more disorder than a real glass has, and the composition may really crystallise or unmix. VASP then calculated the cells in r²SCAN at one k-point, without spin. A cell counts as relaxed if no force is over 0.15 eV/Å. For the moduli, our DFT code relaxed the atoms of this cell further, to a tolerance of 0.01 eV/Å, in r²SCAN at one k-point, at VASP's volume and with spin treated as in VASP. No atom moved by more than 0.03 Å. Our DFT code then relaxed the atoms again under each of six strains, at ±1%. A cell gives no moduli if an atom then moves by over 0.15 Å. One k-point is coarse for a metal, so a finer mesh could move the moduli either way. The moduli are Voigt's averages, an upper bound. Neighbours are counted within the mean of their solid-angle shells, and their means are over the atoms. The mean bond length averages each kind of bond's median. The formation energy is from the elements' crystals and molecules, whose runs had their own cutoff and k-meshes, with no correction.", "check_against_measurements": {"summary": "Against measurements on amorphous metals, this method's mean error, and its root-mean-square error in a change, were: density 3% high and 9% (31 cases); Young's modulus 9% low and 17% (58 cases, and 2 with no value). Over amorphous materials of all sorts, they were 1% high and 2% for 50 bond lengths, and 1% high and 13% for 53 coordination numbers. No formation energy or thermal conductivity was compared. Magnetisations were compared almost only for alloys rich in Fe, Co and Ni. The spins start parallel, so a dilute alloy can keep a moment here and really be no ferromagnet, as Co₄₅Y₅₅ did, with 0.12 T. Moduli for which DFT relaxed the atoms under strain, as here, weren't compared with measurements. In those that were, a learned potential proposed how the atoms shift, which relaxes them less fully, and so gives stiffer values. So this record's method is probably further below measured moduli, on average, than that comparison shows.", "properties": {"density": {"bar": "missed, with an error in a change of 9%, against a bar of 5.5% and 80% for predicting no change", "least_change_taken_as_resolved": "10%"}, "Young's modulus": {"bar": "unchecked", "least_change_taken_as_resolved": "22%"}}}, "atoms_in_the_cell": {"Nb": 24, "Si": 17, "Ti": 57}, "density_g_per_cm3": 5.502, "youngs_modulus_gpa": 110.187, "mean_coordination": 12.388, "mean_bond_length_angstrom": 2.894, "formation_energy_ev_per_atom": -0.203, "bulk_modulus_gpa": 134.624, "shear_modulus_gpa": 40.403, "failures": [], "structure_from_the_learned_potential": {"cubic_cell_side_angstrom": 11.806, "positions_angstrom": {"Nb": [[4.979, 1.457, 11.228], [8.291, 10.058, 1.171], [9.254, 1.96, 7.512], [4.11, 2.013, 4.968], [6.633, 5.999, 10.838], [5.249, 9.705, 2.373], [6.865, 5.164, 1.682], [10.413, 6.373, 7.575], [8.516, 2.698, 2.608], [2.233, 2.736, 9.792], [1.498, 3.593, 5.253], [11.77, 11.26, 3.491], [2.852, 0.037, 10.693], [10.299, 6.836, 4.553], [3.383, 7.386, 7.529], [2.068, 9.353, 5.484], [11.374, 5.612, 1.439], [4.934, 6.441, 3.007], [5.813, 5.801, 8.245], [3.823, 0.707, 1.725], [0.543, 8.244, 3.081], [2.238, 9.855, 0.999], [9.108, 4.324, 0.334], [10.623, 1.901, 4.552]], "Si": [[7.253, 0.014, 11.295], [5.417, 6.674, 5.753], [1.078, 5.099, 10.941], [9.366, 2.27, 10.224], [10.046, 8.918, 11.137], [9.099, 0.014, 3.088], [5.265, 11.693, 4.01], [5.099, 8.118, 9.626], [1.179, 9.162, 7.965], [2.558, 2.339, 7.182], [8.508, 3.426, 5.346], [1.845, 1.722, 3.349], [8.13, 6.896, 8.748], [8.811, 8.524, 6.024], [0.776, 5.614, 3.78], [3.593, 11.478, 6.002], [3.128, 8.364, 3.011]], "Ti": [[9.657, 0.933, 0.683], [9.669, 11.481, 5.553], [0.41, 10.246, 10.309], [10.831, 4.432, 5.989], [6.03, 10.738, 9.25], [4.02, 4.426, 6.592], [8.959, 5.167, 3.438], [9.415, 11.222, 10.06], [7.095, 2.825, 11.725], [6.511, 8.541, 7.306], [7.331, 1.301, 4.746], [4.711, 9.114, 5.069], [11.039, 4.051, 9.181], [7.112, 1.395, 9.052], [2.778, 11.003, 3.526], [0.072, 2.223, 7.378], [11.154, 11.338, 7.833], [5.57, 2.783, 2.398], [11.73, 1.107, 10.089], [6.767, 0.468, 1.938], [11.686, 3.341, 2.668], [5.079, 3.567, 9.434], [0.702, 6.99, 9.194], [8.338, 10.705, 7.668], [2.312, 6.15, 1.524], [7.995, 5.786, 6.309], [7.331, 7.509, 4.114], [4.454, 1.117, 8.236], [1.629, 4.802, 7.924], [8.148, 4.276, 9.076], [1.831, 11.778, 8.272], [10.081, 8.793, 8.536], [4.486, 4.519, 0.38], [1.18, 0.497, 5.625], [3.906, 9.948, 7.919], [6.935, 7.842, 1.341], [6.171, 4.356, 4.564], [6.418, 3.028, 6.97], [3.231, 4.061, 3.192], [11.281, 9.246, 5.821], [2.988, 6.484, 4.763], [2.729, 8.858, 10.234], [2.203, 3.11, 0.797], [9.565, 7.425, 1.416], [10.0, 6.338, 10.493], [11.404, 3.1, 11.75], [7.6, 8.821, 10.426], [0.935, 0.736, 1.038], [3.395, 5.998, 10.059], [4.404, 7.587, 0.419], [6.093, 11.52, 6.633], [11.102, 10.243, 1.193], [7.326, 10.264, 4.443], [9.646, 9.23, 3.531], [0.536, 7.779, 0.014], [5.14, 10.208, 11.689], [0.869, 6.851, 6.202]]}}, "structure_relaxed_by_dft": {"cubic_cell_side_angstrom": 11.794, "positions_angstrom": {"Nb": [[5.008, 1.44, 11.264], [8.276, 10.043, 1.259], [9.18, 1.99, 7.527], [4.13, 2.028, 4.953], [6.521, 5.914, 10.761], [5.341, 9.656, 2.364], [6.744, 5.137, 1.6], [10.438, 6.461, 7.74], [8.446, 2.763, 2.581], [2.271, 2.594, 9.771], [1.337, 3.64, 5.264], [11.782, 11.349, 3.492], [2.793, 0.002, 10.68], [10.404, 6.721, 4.639], [3.4, 7.382, 7.49], [2.038, 9.356, 5.53], [11.506, 5.543, 1.081], [4.907, 6.449, 2.98], [5.818, 5.701, 8.106], [3.837, 0.627, 1.703], [0.534, 8.224, 3.116], [2.332, 9.877, 0.95], [9.103, 4.271, 0.321], [10.57, 2.071, 4.579]], "Si": [[7.271, 0.011, 11.332], [5.374, 6.694, 5.689], [1.507, 4.886, 10.96], [9.389, 2.307, 10.21], [9.982, 9.012, 11.195], [9.091, 0.094, 3.09], [5.265, 11.663, 4.014], [5.133, 8.101, 9.543], [1.083, 8.961, 7.968], [2.506, 2.33, 7.127], [8.434, 3.488, 5.337], [1.876, 1.758, 3.343], [8.018, 6.904, 8.746], [8.815, 8.401, 6.022], [0.833, 5.563, 3.515], [3.56, 11.475, 6.031], [3.138, 8.452, 2.993]], "Ti": [[9.647, 0.983, 0.665], [9.869, 11.751, 5.535], [0.394, 10.207, 10.328], [10.662, 4.385, 6.427], [6.287, 10.654, 9.168], [3.867, 4.483, 6.562], [8.89, 5.214, 3.37], [9.385, 11.274, 9.994], [7.073, 2.807, 11.721], [6.523, 8.553, 7.189], [7.288, 1.342, 4.75], [4.705, 9.138, 5.062], [11.016, 4.197, 9.358], [7.096, 1.406, 9.065], [2.773, 11.017, 3.545], [11.787, 2.143, 7.435], [11.237, 11.161, 7.836], [5.469, 2.83, 2.34], [11.726, 1.047, 10.14], [6.777, 0.5, 1.968], [11.578, 3.247, 2.601], [5.005, 3.506, 9.342], [0.685, 6.891, 9.45], [8.492, 10.754, 7.338], [2.421, 6.288, 1.473], [7.988, 5.83, 6.322], [7.312, 7.537, 4.079], [4.379, 1.048, 8.27], [1.529, 4.725, 8.04], [8.165, 4.299, 9.0], [1.831, 11.666, 8.235], [9.862, 8.809, 8.612], [4.347, 4.472, 0.251], [1.152, 0.514, 5.596], [3.997, 9.935, 7.953], [7.091, 7.669, 1.276], [6.102, 4.312, 4.583], [6.335, 2.992, 6.935], [3.147, 4.121, 3.173], [11.217, 9.239, 5.822], [2.935, 6.557, 4.639], [2.705, 8.765, 10.184], [2.268, 2.953, 0.85], [9.775, 7.529, 1.586], [9.699, 6.5, 10.626], [11.487, 3.06, 11.728], [7.529, 8.79, 10.554], [0.944, 0.676, 1.093], [3.575, 5.991, 9.905], [4.534, 7.557, 0.323], [6.072, 11.508, 6.622], [11.049, 10.284, 1.25], [7.387, 10.325, 4.512], [9.642, 9.275, 3.587], [0.482, 7.908, 0.123], [5.127, 10.247, 11.6], [0.885, 6.676, 6.145]]}}, "run_times": ["tight r²SCAN relaxation in our DFT code, 6 runs (98 to 102 atoms): 28 to 82 s each on 16 vCPUs (AMD EPYC, Intel Xeon).", "r²SCAN relaxations in our DFT code at a strain of each sign, 23 runs (98 to 102 atoms): 52 to 139 s each on 16 vCPUs (AMD EPYC, Intel Xeon)."]}